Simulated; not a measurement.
{"formula": "Al5P3Se3", "space_group": "Pmm2", "property": "piezoelectric response", "method": {"name": "r²SCAN, from the Berry phases and stresses of strained cells, the Born charges and the vibrations at Γ, at 0 K", "program": "dft", "known_error": "In our tests of r²SCAN on three crystals like wurtzite, d₃₃ was 2 to 20% from the measured one, and a soft crystal's coefficients, or those whose electrons' and atoms' parts largely cancel, can be much further off."}, "notes": ["The coefficients are the independent ones of one domain, in Voigt's notation, with x along a and y in the plane of a and b. e is for a held strain, and d for a free crystal. Both change sign in the inverted crystal.", "The remaining notes are on the crystal's structure and ground state.", "The gap in r²SCAN is typically 20 to 30% too narrow, by our tests."], "caution": "Some of these results are doubtful; see the notes after them.", "values": {"largest_longitudinal_e_C_per_m2": 0.2, "largest_longitudinal_d_pC_per_N": 2.2, "largest_shear_d_pC_per_N": 4.9, "size_of_hydrostatic_d_pC_per_N": 0.8, "largest_longitudinal_g_mV_m_per_N": 28.9, "largest_thickness_coupling_k2_percent": 0.4, "largest_shear_thickness_coupling_k2_percent": 1.3, "largest_clamped_film_e31f_C_per_m2": 0.18, "largest_harvesting_figure_GPa": 0.41, "e_C_per_m2": {"e15": 0.08, "e24": 0.2, "e31": 0.03, "e32": 0.11, "e33": 0.01}, "d_pC_per_N": {"d15": 1.6, "d24": 4.9, "d31": 0.2, "d32": 1.0, "d33": -0.4}, "elastic_constants_GPa": {"C11": 132, "C12": 16.9, "C13": 42.8, "C22": 121, "C23": 40.5, "C33": 92.7, "C44": 40.3, "C55": 48.8, "C66": 17.4}}, "structure": {"cell": {"a": 3.866, "b": 11.598, "c": 5.53}, "sites": [["Al", "1a", 0, 0, 0], ["Al", "2g", 0, 0.3379, 0.0051], ["Al", "2h", 0.5, 0.1642, 0.4965], ["P", "1c", 0.5, 0, 0.7499], ["P", "2g", 0, 0.1679, 0.2482], ["Se", "1b", 0, 0.5, 0.2512], ["Se", "2h", 0.5, 0.3387, 0.7344]], "relaxed_in": "r²SCAN", "starting_structure": "a calculated one, made by putting other elements into a structure from the Materials Project or the Crystallography Open Database and relaxing it with the learned potential PET-OMat"}, "ground_state": {"method": "r²SCAN", "program": "dft", "energy_above_hull_meV_per_atom": 5, "magnetic_order": "none"}, "notes_on_the_results": {"notes": ["The longitudinal e is largest in size along (x, y, z) = (0.00, 0.81, 0.58), at +0.20 C/m². Of that, −0.62 comes from the electrons with the atoms held, and +0.82 from the atoms' shifts.", "A plate's most nearly longitudinal thickness vibration has a coupling k² of up to 0.4%, with the plate's normal along (x, y, z) = (0.00, 0.79, 0.61). Along it, the static permittivity with the cell held is 8.5, and the stiffness against stretching is 117 GPa. A shear thickness vibration's k² is up to 1.3%, with the normal along b. Its motion is along (x, y, z) = (0.00, 0.00, 1.00), with an e of 0.20 C/m² in size and a stiffness at zero field of 40.3 GPa. The static permittivity along that normal is 8.6.", "In a film that its substrate holds in the plane, the transverse coefficient e₃₁,f, which is the charge on its faces for a stretch in the plane, is up to 0.18 C/m² in size, with the film's normal along (x, y, z) = (0.00, 0.81, 0.58). With that normal, e₃₁,f is −0.18 C/m² for a stretch along (x, y, z) = (0.00, −0.58, 0.81), against −0.04 for one across that. Of the −0.18, +0.51 comes from the electrons with the atoms held, and −0.69 from the atoms' shifts. The harvesting figure e₃₁,f²/ε is up to 0.41 GPa, with the normal along (x, y, z) = (0.00, 0.81, 0.58), where the film's relative permittivity is 8.6.", "In size, the largest longitudinal d is 2.2 pC/N, along (x, y, z) = (0.00, 0.83, 0.56). The largest voltage coefficient g of a plate with electrodes on its faces, which is d over the free crystal's permittivity, both along its normal, is 28.9 mV m/N, along (x, y, z) = (0.00, 0.83, 0.56). The largest shear coefficient of any cut is 4.9 pC/N in size, with the field along b, and the shear in a plane that contains the field. The hydrostatic coefficient, which is the polarisation that an equal pressure on all sides gives, is 0.8 pC/N in size. For a field along the polar axis, in whichever sense gives the larger result, the least of the three principal strain coefficients is −0.4 pC/N. That is no further from zero than its error of 0.8 pC/N, so its sign isn't settled.", "The electrons' and the atoms' parts largely cancel, so e and the figures that follow from it are rough."]}, "run_times": {"this_property": ["r²SCAN DFPT Γ-point phonons, permittivity and Born charges with their ground state (11 atoms, 100 k-points, further k-points of its own for the field's response): 54 s on 16 vCPUs (AMD EPYC).", "r²SCAN single point with Berry-phase polarisation, 7 runs (11 atoms, 162 k-points): 26 to 35 s each on 4 vCPUs (AMD EPYC), summing to 3.6 min.", "Together these used 29 vCPU-minutes."]}}